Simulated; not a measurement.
{"formula": "CuScHfSe4", "space_group": "Imma", "property": "point defect", "of": {"defect": "Sc on Cu's site"}, "method": {"name": "r²SCAN supercell at one k-point, searched from several starting structures in PBEsol, corrected for its size, and set against HSE06's band edges", "program": "VASP 6.6.1, with our DFT code for the band edges and the permittivity, and pydefect 0.10.1 for the correction", "known_error": "This sort of defect wasn't checked systematically, but donors' levels deeper than 0.1 eV were 0.4 eV from measured ones on average, and anion vacancies' 0.6 eV; formation energies were 0.5 eV off for Schottky and Frenkel pairs, nearly all in halides, and a like calculation of neutral oxygen vacancies was 0.8 eV off; those tests had no host whose gap r²SCAN closes."}, "notes": ["Charges from +2 to 0 were calculated, in a supercell of 56 atoms whose images lie 10.9 Å apart. There, at one mean-value k-point, away from Γ, VASP relaxed eleven defect structures with PBEsol, and then, with r²SCAN, the best at each charge that the defect held. A relaxation stops, often at its first step in the second functional, once it is predicted to gain under 4 meV more in the first or 8 meV in the second, and that gain is counted. One that runs out of steps may have up to 50 meV left. The size correction (after Kumagai and Oba) uses a static permittivity of 19 to 32 by axis, from our DFT code's perturbation theory with r²SCAN. That functional gives this crystal next to no gap, so the permittivity is a rough one, from a coarse k-mesh that avoids the points of high symmetry.", "The values leave out spin–orbit coupling.", "The remaining notes are on the crystal's structure and ground state.", "r²SCAN puts Cu's and Ag's filled d levels too high, so such a compound's gap is typically 0.6 to 1.1 eV too narrow, and can close."], "caution": "Some of these results are doubtful; see the notes after them.", "values": {"host_band_gap_eV": 0.59, "stable_charges": [2, 1, 0], "further_charges_may_be_stable": true, "transition_levels": [{"charges": "+2/+1", "above_valence_band_eV": 0.57, "below_conduction_band_eV": 0.02, "kind": "shallow donor"}, {"charges": "+1/0", "above_valence_band_eV": 0.58, "below_conduction_band_eV": 0.01, "kind": "shallow donor"}], "formation_energy_with_fermi_level_at_valence_band_top_eV": {"+2": -0.04, "+1": 0.52, "0": 1.1}, "formation_energy_with_fermi_level_in_mid_gap_eV": 0.54, "growth_for_these_energies": {"favours_the_defect": "most", "chemical_potentials_from_elements_at_0_K_eV": {"Sc": -3.99, "Cu": 0.0}, "in_equilibrium_with": ["elemental Cu", "solid HfSe₂ from the Materials Project", "solid Sc₂Se₃ from the Materials Project"]}, "opposite_growth": {"chemical_potentials_from_elements_at_0_K_eV": {"Sc": -4.64, "Cu": -0.22}, "in_equilibrium_with": ["solid HfSe₂ from the Materials Project", "solid CuSe from our own calculations"], "adds_to_formation_energy_eV": 0.44}}, "structure": {"cell": {"a": 7.692, "b": 7.707, "c": 10.906}, "sites": [["Cu", "4e", 0, 0.25, 0.6198], ["Sc", "4a", 0, 0, 0], ["Hf", "4c", 0.25, 0.25, 0.25], ["Se", "8h", 0, 0.0066, 0.2494], ["Se", "8i", 0.2443, 0.25, 0.0062]], "relaxed_in": "r²SCAN", "starting_structure": "a calculated one from the Alexandria database"}, "ground_state": {"method": "r²SCAN", "program": "our DFT code", "energy_above_hull_meV_per_atom": 0, "magnetic_order": "none"}, "notes_on_the_results": {"notes": ["Aligned by the mean electrostatic potential, HSE06's valence-band top lies 0.38 eV below r²SCAN's, and its conduction-band bottom 0.18 eV above r²SCAN's, whose gap is 0.02 eV with the supercell's settings. Since its bands meet or nearly do, r²SCAN's edges needn't be the same states as HSE06's, so whatever rests on them is rough. Unless it is said below, a deep level stays put while those edges move, so its depth changes by that edge's shift.", "The level (+2/+1) is shallow: no deeper state of its electron was found by a search that began in PBEsol, and a hydrogen-like model with a calculated band mass of 0.2 free-electron masses binds it by roughly 0.019 eV. The level (+1/0) is shallow: no deeper state of its electron was found by a search that began in PBEsol, and a hydrogen-like model with a calculated band mass of 0.2 free-electron masses binds it by under 0.01 eV.", "At a charge of +2, it has 6 Se at 2.64 to 2.80 Å and 1 Cu at 2.73 Å, where Cu had 4 Se at 2.40 to 2.44 Å (of which 1 Se is now 4.59 Å away), and lies 2.1 Å off the site.", "Where Sc has a partly filled d or f shell, its levels are less sure, since r²SCAN misplaces such a shell. No run was made at a negative charge, since the search stops where PBEsol shows no level of the defect's own for more electrons, so such a state isn't ruled out.", "With the Fermi level less than 0.02 eV above the valence-band top its energy is below zero, so it would form until it had pushed the Fermi level back.", "At a charge of +2 it has moved so far that it is really an interstitial beside a vacancy. With so narrow a gap in r²SCAN the bands are far from parabolic, so the band mass is rough, and so is a shallow level's depth. Only the nearest neighbours are listed, so longer bonds may be left out."]}, "run_times": {"this_property": ["Our DFT code, r²SCAN single point (14 atoms, 3×3×3 k-mesh): 18 s on 4 vCPUs (Intel Xeon).", "Our DFT code, HSE06 single point, 2 runs (14 atoms, 48 k-points): 1.9 to 3.6 min each on 16 vCPUs (Intel Xeon).", "Our DFT code, HSE06 single point with band energies (14 atoms, 48 k-points, bands at 4 k-points): 4.6 min on 16 vCPUs (Intel Xeon).", "Our DFT code, r²SCAN single point with band energies (14 atoms, 4×4×4 k-mesh, bands at 4 k-points): 27 s on 4 vCPUs (Intel Xeon).", "Our DFT code, r²SCAN DFPT permittivity and Born charges with their ground state (14 atoms, 3×3×3 k-mesh): 7.3 min on 16 vCPUs (Intel Xeon).", "Our DFT code, r²SCAN DFPT Γ-point phonons with their ground state (14 atoms, 3×3×3 k-mesh): 34 min on 16 vCPUs (Intel Xeon).", "pydefect, finite-size charge corrections, 7 runs: 1 to 3 s each on 4 vCPUs (AMD EPYC), summing to 15 s.", "Its runs, timed or not, include those on the perfect crystal, and any on an element, but not those behind its hull of competing phases."]}}